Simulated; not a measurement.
{"formula": "SrGa2SiO6", "space_group": "C2/c", "property": "orbital make-up of the electronic states", "method": {"name": "r²SCAN, with Löwdin's projections of the states", "program": "our DFT code", "known_error": "In our tests on 61 crystals, our DFT code and VASP agreed within 0.05 eV on a centre and 1 point on a share nine times in ten, but another choice of orbitals often changes a share by 10 to 60% of itself, and typically moves a centre by 0.1 eV, or by 0.3 for an early metal's d and 0.7 for a metal's p."}, "notes": ["Our DFT code projects the states on free atoms' orbitals, made orthogonal by Löwdin's method, and our own script averages over energy, so counts and shares are approximate.", "A shell's centre is the mean energy of the middle 80% of its filled states, over all its element's atoms, and its marks are the means around their 10% and 90% points. Its count includes its share of the bonds, so a formally empty shell has one too.", "What a shell has below the lowest energy that is counted, as in the 2s bands of N, O and F, is left out, so its count can be short.", "Energies are from the valence-band top, and states are counted down to −12 eV, or −17 for Ga 4s. A shell may have gaps between its marks, so its centre is a mean and needn't be a level. Weight in a distant band can pull a mark far out, and the centre too.", "The shares of the highest filled and the lowest empty state are means over any states that are degenerate with them. Those within 0.3 eV can differ, since a flatter band nearby can outweigh that state.", "The empty d shell of Sr is projected on for the shares, and not for the counts.", "The d shell of Sr is wide enough to take in part of the neighbours' states, so its weight in the filled states can be too high.", "The remaining notes are on the crystal's structure and ground state.", "The gap in r²SCAN is typically 20 to 30% too narrow, by our tests."], "caution": "Some of these results are doubtful; see the notes after them.", "values": {"filled_shells": {"Ga 4s": {"electrons_per_atom": 0.5, "centre_eV": -5.77, "lower_mark_eV": -7.9, "upper_mark_eV": -2.9}, "Ga 4p": {"electrons_per_atom": 0.8, "centre_eV": -3.34, "lower_mark_eV": -5.5, "upper_mark_eV": -1.4}, "Si 3p": {"electrons_per_atom": 0.9, "centre_eV": -4.21, "lower_mark_eV": -6.0, "upper_mark_eV": -2.3}, "O 2p": {"electrons_per_atom": 5.1, "centre_eV": -2.28, "lower_mark_eV": -5.5, "upper_mark_eV": -0.6}}, "shares_within_0.3_eV_of_the_valence_band_top_percent": {"O 2p": 96, "Ga 4p": 1, "Sr 4d": 1, "the rest": 2}, "shares_within_0.3_eV_of_the_conduction_band_bottom_percent": {"Ga 4s": 28, "O 2p": 8, "Ga 4p": 6, "Sr 4d": 1, "the rest": 56}, "shares_of_the_highest_filled_state_percent": {"O 2p": 98, "the rest": 1}, "shares_of_the_lowest_empty_state_percent": {"Ga 4s": 28, "O 2p": 6, "Ga 4p": 5, "Sr 4d": 1, "the rest": 61}}, "structure": {"cell": {"a": 10.844, "b": 9.171, "c": 6.293, "beta": 119.79}, "sites": [["Sr", "4e", 0, 0.1854, 0.25], ["Ga", "8f", 0.2015, 0.4411, 0.1553], ["Si", "4e", 0, 0.8126, 0.25], ["O", "8f", 0.0969, 0.2784, 0.9961], ["O", "8f", 0.1022, 0.0854, 0.691], ["O", "8f", 0.1717, 0.4245, 0.4202]], "relaxed_in": "r²SCAN", "starting_structure": "a calculated one from the Alexandria database"}, "ground_state": {"method": "r²SCAN", "program": "our DFT code", "energy_above_hull_meV_per_atom": 60, "magnetic_order": "none"}, "notes_on_the_results": {"notes": ["The rest of the states lies in shells that aren't named, such as most elements' outer s, or in no orbital, as between the atoms. At the conduction-band bottom it is so large that the named shells are a poor description. Most metals' empty p shells aren't projected on, so their neighbours' counts and shares take in part of that weight."]}, "run_times": {"this_property": ["Our DFT code, r²SCAN single point with density of states, 2 runs (20 atoms, 80 k-points, 810-point k-mesh for the density of states): 36 to 39 s each on 16 vCPUs (AMD EPYC).", "Of these, the runs added for the analysis of the shells (methods run: r²SCAN) used 10 vCPU-minutes.", "Of these, the runs added for the analysis of the band edges (methods run: r²SCAN) used 9.6 vCPU-minutes.", "A calculation may also rest on runs that weren't added for it."]}}